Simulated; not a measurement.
{"formula": "La2BiCuSe5", "space_group": "Cmc2_1", "property": "spin–orbit splittings at the band edges", "method": {"name": "r²SCAN with spin–orbit coupling", "program": "dft", "known_error": "In our tests on 11 semiconductors with no atom heavier than tellurium, r²SCAN's split-off energies were typically 5% under the measured ones (in Carrier and Wei, arXiv:cond-mat/0403409), while its gaps are usually too narrow, and its spin splittings have had only one test against measurement (Sakano et al., arXiv:1205.3005)."}, "notes": ["The bands, and so the gap, were made self-consistent with spin–orbit coupling, with no atom moved.", "Coordinates of k are in the reciprocal axes of the conventional cell.", "The remaining notes are on the crystal's structure and ground state.", "The ground state's band edges weren't searched for again with spin–orbit coupling, so its gap with that may be too wide. The ground state's two gaps alone don't show whether spin–orbit coupling has inverted the bands.", "r²SCAN+rVV10 puts Cu's and Ag's filled d levels too high, so such a compound's gap is typically 0.6 to 1.1 eV too narrow, and can close.", "With spin–orbit coupling a gap in r²SCAN+rVV10 is usually too narrow, unless the bands are inverted, so it needn't be nearer the real one than the gap without."], "caution": "Some of these results are doubtful; see the notes after them.", "structure": {"cell": {"a": 4.146, "b": 17.677, "c": 12.364}, "sites": [["La", "4a", 0, 0.1154, 0], ["La", "4a", 0, 0.1157, 0.3782], ["Bi", "4a", 0, 0.1867, 0.6845], ["Cu", "4a", 0, 0.4971, 0.7002], ["Se", "4a", 0, 0.0353, 0.6198], ["Se", "4a", 0, 0.2943, 0.0215], ["Se", "4a", 0, 0.297, 0.3534], ["Se", "4a", 0, 0.3553, 0.6859], ["Se", "4a", 0, 0.4926, 0.3939]], "relaxed_in": "r²SCAN+rVV10", "starting_structure": "a calculated one from the Alexandria database"}, "values": {"r²SCAN_gap_without_the_coupling_eV": 0.74, "r²SCAN_gap_with_the_coupling_eV": 0.22, "valence_top_at": "near k = (0, 0.17, 0)", "conduction_bottom_at": "near k = (0, 0.54, 0)", "valence_spin_splitting_meV": 7, "valence_spin_splitting_coefficient_α_eV_Å": 0.06, "conduction_spin_splitting_meV": 410}, "ground_state": {"method": "r²SCAN+rVV10", "program": "dft", "energy_above_hull_meV_per_atom": 13, "magnetic_order": "none"}, "notes_on_the_results": {"notes": ["In so narrow a gap the coupling may have inverted the bands, which this calculation doesn't check.", "r²SCAN's gap with the coupling, 0.22 eV, is well under HSE06's with spin–orbit coupling, 0.52, which can make the spin splittings many times too large.", "Without the coupling, neither edge is a threefold level that lies clear of the other bands, so no split-off energy is given.", "Spins at the valence edge: the band's two branches lie 7.2 meV apart. The edge lies 0.059 Å⁻¹ from Γ, where time reversal makes them meet, and 1.7 meV higher than the band there. Near Γ they part by 2αk, with a linear coefficient α of 0.06 eV Å along [0 1 0], under 0.05 along [1 0 0], and next to nothing at right angles to both. The spins circle round the point at right angles to k, in Rashba's pattern. Their component along any one axis makes up at most 84% of their squared length, with each direction of k weighted by its splitting squared. Rashba's pattern makes up 87% of the spins' squared length, with the same weights.", "Spins at the conduction edge: the band's two branches lie 409 meV apart. The edge lies 0.163 Å⁻¹ from the zone-boundary point k = (0, 1, 0), where time reversal makes them meet, and 256 meV lower than the band there. The mean of the two branches is lower at the edge too, and without the coupling the edge already lies 0.18 Å⁻¹ from that point. So it has been moved by something besides the splitting, and no linear coefficient describes it. Close to that point the band's branches part by 2αk, with α of 1.92 eV Å along [0 1 0], 0.51 along [1 0 0], and next to nothing at right angles to both, which doesn't count as the edge's."]}, "run_times": {"this_property": ["r²SCAN single point (18 atoms, 24 k-points): 22 s on 4 vCPUs (AMD EPYC).", "r²SCAN single point (18 atoms, 120 k-points): 19 s on 16 vCPUs (AMD EPYC).", "r²SCAN single point with band energies, 2 runs (18 atoms, 81 k-points): 20 s (bands at 18 k-points) and 38 s (bands at 87 k-points) on 16 vCPUs (AMD EPYC).", "r²SCAN+SOC single point with band energies (18 atoms, 40 k-points, with a search for the band edges over many further k-points): 2.8 min on 16 vCPUs (AMD EPYC).", "Together these used 67 vCPU-minutes."]}}